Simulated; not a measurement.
{"formula": "CuNi2Se4", "space_group": "Cmmm", "property": "relaxed structure and formation energy", "method": {"name": "r²SCAN", "program": "dft", "known_error": "On magnetic metals in our tests, it missed measured formation enthalpies by 0.08 eV per atom and volumes by 2% on average. Its competing phases and elements may have used any of our builds. Put on one zero, their energies agreed within 0.13 meV per atom in nine of ten, but about one magnetic run in fifty ended in another state."}, "notes": ["A learned potential took the relaxation's first steps, and DFT finished it. No distortion of lower symmetry was looked for, except any that an order of spins or orbitals brings, so the crystal may be unstable against one.", "The hull is built from a list of measured and predicted phases of these elements, in the same method. Most of those were relaxed by a learned potential and then loosely by DFT, which in a few left the potential's cell as it was.", "In our tests the cohesive energies of 22 transition metals missed by 0.4 eV per atom on average, and a compound carries its elements' errors in proportion.", "The states at the Fermi level are averaged over about 0.1 eV.", "A label such as Ni1 counts that element's sites, in the structure's order.", "The formation energy is relative to fcc Cu, ferromagnetic fcc Ni and trigonal Se.", "Without a U, r²SCAN can turn an insulating sulfide or selenide with moments into a metal, as r²SCAN did GaV₄S₈ in our tests, though most such metals had no gap in HSE06 either."], "caution": "Some of these results are doubtful; see the notes after them.", "values": {"formation_energy_eV_per_atom": -0.321, "energy_above_hull_meV_per_atom": 16, "cohesive_energy_eV_per_atom": 3.65, "band_gap_eV": 0.0, "states_at_fermi_level_per_eV_per_atom": 0.37, "unenhanced_sommerfeld_coefficient_mJ_per_K2_per_mol_of_atoms": 0.88, "density_g_per_cm3": 6.48, "volume_Å3_per_atom": 18.19, "magnetic_order": "antiferromagnetic", "kind_of_order_is_decided_in_this_method": true, "net_moment_μB_per_formula_unit": 0.0, "dimensions_of_bonding": 3, "is_polar": false, "nearest_neighbours_Å": {"Ni–Se": 2.35, "Cu–Se": 2.37}, "neighbours": {"Cu": "4 Se (2 at 2.37 and 2 at 2.38 Å) and 1 Cu at 2.89 Å [CuSe₄ tetrahedron, angles 105 to 114°]", "Ni1": "6 Se (4 at 2.35 and 2 at 2.57 Å) [NiSe₆ octahedron, angles 84 to 96°]", "Ni2": "6 Se (2 at 2.39 and 4 at 2.41 Å) [NiSe₆ octahedron, angles 83 to 96°]", "Se1": "2 Cu at 2.38 Å and 2 Ni at 2.41 Å", "Se2": "4 Ni (2 at 2.39 and 2 at 2.57 Å)", "Se3": "3 Ni (2 at 2.35 and 1 at 2.41 Å) and 1 Cu at 2.37 Å"}, "shortest_distances_of_other_pairs_Å": {"Ni–Ni": 3.48}, "lowest_mixture_of_other_formulas": [{"formula": "CuNi5Se8", "space_group": "F-43m", "share_of_atoms": 0.667, "formation_energy_eV_per_atom": -0.349, "structure_is_from": "OQMD"}, {"formula": "CuSe", "space_group": "P-3m1", "share_of_atoms": 0.191, "formation_energy_eV_per_atom": -0.203, "structure_is_from": "our own calculations"}, {"formula": "NiSe2", "space_group": "Pa-3", "share_of_atoms": 0.143, "formation_energy_eV_per_atom": -0.325, "structure_is_from": "the Materials Project"}], "energy_above_that_mixture_meV_per_atom": -4}, "structure": {"cell": {"a": 6.968, "b": 10.288, "c": 7.105}, "sites": [["Cu", "4i", 0, 0.3594, 0], ["Ni", "4f", 0.25, 0.25, 0.5], ["Ni", "4k", 0, 0, 0.2546], ["Se", "4g", 0.2286, 0, 0], ["Se", "4h", 0.2344, 0, 0.5], ["Se", "8n", 0, 0.2333, 0.2786]], "relaxed_in": "r²SCAN", "before_relaxation": {"source": "a calculated one, made by putting other elements into a structure from the Materials Project or the Crystallography Open Database and relaxing it with the learned potential PET-OMat", "space_group": "Cmmm", "cell": {"a": 7.069, "b": 10.246, "c": 7.185}, "sites": [["Cu", "4i", 0, 0.3623, 0], ["Ni", "4f", 0.25, 0.25, 0.5], ["Ni", "4k", 0, 0, 0.2546], ["Se", "4g", 0.2257, 0, 0], ["Se", "4h", 0.2291, 0, 0.5], ["Se", "8n", 0, 0.2347, 0.2808]]}}, "notes_on_the_results": {"notes": ["Through its 4 Se, Cu shares an edge with 1 Cu, and corners with 10 Ni. Through its 6 Se, Ni1 shares edges with 6 Ni, and corners with 4 Cu and 2 Ni (Ni–Se–Ni 175°). Through its 6 Se, Ni2 shares edges with 6 Ni, and corners with 6 Cu.", "The crystal lies 16 meV per atom above another structure of this formula, one from Alexandria in space group Fd-3m. That structure has a formation energy of −0.337 eV per atom and 18.2 Å³ per atom, and is listed with 14 atoms in its primitive cell. On its own mesh of k-points, that structure's gap is zero in r²SCAN (a full calculation may find another magnetic order, and a gap that differs by about 1 eV).", "DFT often gives a metal weak moments that the real one lacks, so this one's may not be real."]}, "run_times": {"relaxation_and_ground_state": ["r²SCAN single point, 7 runs (14 atoms): from 15 s (128 k-points, light settings) to 70 s (128 k-points, spin-polarised, light settings) on 4 vCPUs (AMD EPYC), summing to 4.2 min.", "r²SCAN single point, 15 runs: from 14 s (14 atoms, 384 k-points) to 64 s (28 atoms, 64 k-points, spin-polarised, light settings) on 16 vCPUs (AMD EPYC), summing to 9.2 min.", "r²SCAN relaxation, 3 runs (14 atoms, 144 k-points): from 11 s (2 steps) to 30 s (spin-polarised, 6 steps) on 16 vCPUs (AMD EPYC), summing to 70 s.", "r²SCAN single point with band energies (28 atoms, 192 k-points, bands at 164 k-points, spin-polarised): 3.3 min on 16 vCPUs (AMD EPYC).", "Together these used 3.9 vCPU-hours."]}}